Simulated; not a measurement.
{"formula": "Ba3Mn2V4O14F2", "space_group": "C2/m", "property": "lattice thermal conductivity", "of": {"temperature_K": 600}, "method": {"name": "the phonons' Boltzmann equation with three-phonon, four-phonon and isotope scattering but none by spins, and wave-like tunnelling between branches, on forces from r²SCAN+U", "program": "The DFT code, phono3py 4.13 and FourPhonon 1.3, with our own scripts for the force constants", "known_error": "In our test of r²SCAN near 300 K on 7 crystals with such strongly damped phonons, it was typically a factor of 1.4 from the measured value, and mostly too low. None of those was a metal or a magnet, or held hydrogen."}, "notes": ["The crystal is taken as perfectly ordered, and any mixing of its elements on one kind of site, as in a solid solution, would usually lower the conductivity, and greatly if their masses differ widely.", "The conductivity is a mean over directions, for the perfect lattice as it is at 0 K, whether or not that survives to this temperature.", "The force constants were fitted to the forces in 36 randomly displaced supercells, with Born charges found by perturbation theory with PBEsol+U, on the crystal as relaxed in that, with a U of 3.9 eV on Mn and 2.4 eV on V.", "The strongest bonds set the cubic forces' share, which says little of a loosely held atom.", "The carriers' medians are weighted by the heat that each mode carries, and that of the free path needn't be the product of the other two. These medians follow whichever modes still carry the heat, so more scattering can raise them.", "Branches are counted from the lowest at each wavevector.", "The phonons' mesh has 270 wavevectors, and a listed mode's share of the heat is that of all its equivalent wavevectors together. The modes nearest Γ also stand for the longer waves that the mesh misses, so their shares, and those of the lowest frequencies, depend on the mesh. The four-phonon rates are sampled at random, so the lifetime and share of a mode that is scattered mostly that way can be far off.", "Tunnelling between branches is in the conductivity, and is left out of the shares of the heat and of the medians.", "An element's sites are numbered in the order in which the structure lists them.", "The heat capacity and the diffusivity too are the vibrations' alone.", "Wavevectors q are in the reciprocal axes of the conventional cell.", "The remaining notes are on the crystal's structure and ground state.", "In our tests on oxides of divalent Mn or Ni, the gap in r²SCAN with a U was mostly too narrow, by up to 1.8 eV.", "r²SCAN+U can choose the wrong magnetic order, or give one to a crystal that really has none."], "caution": "Some of these results are doubtful; see the notes after them.", "structure": {"cell": {"a": 14.394, "b": 5.51, "c": 9.628, "beta": 107.06}, "sites": [["Ba", "2a", 0, 0, 0], ["Ba", "4i", 0.3941, 0, 0.6359], ["Mn", "4i", 0.1003, 0, 0.6603], ["V", "4i", 0.2376, 0, 0.2795], ["V", "4i", 0.3699, 0, 0.0892], ["O", "4i", 0.1208, 0, 0.2778], ["O", "4i", 0.2457, 0, 0.0964], ["O", "4i", 0.3869, 0, 0.925], ["O", "8j", 0.0729, 0.256, 0.8151], ["O", "8j", 0.2074, 0.2516, 0.6293], ["F", "4h", 0, 0.231, 0.5]], "relaxed_in": "r²SCAN+U (U = 1.7 eV on Mn and 1 eV on V)", "starting_structure": "a calculated one from the Open Quantum Materials Database"}, "values": {"conductivity_W_per_m_K": 1.1, "conductivity_by_axis_W_per_m_K": {"a": 0.94, "b": 1.4, "c": 1.0}, "principal_conductivities_W_per_m_K": [0.89, 1.0, 1.4], "isotopically_pure_conductivity_W_per_m_K": 1.1, "conductivity_in_100_nm_grains_W_per_m_K": 1.1, "conductivity_by_axis_within_one_100_nm_grain_W_per_m_K": {"a": 0.87, "b": 1.4, "c": 0.93}, "frequency_below_which_heat_is_carried_in_100_nm_grains_cm-1": {"50%": 53, "90%": 695}, "percent_of_heat_by_the_lowest_three_branches_in_100_nm_grains": 54, "lattice_thermal_diffusivity_mm2_per_s": 0.43, "isochoric_heat_capacity_MJ_per_m3_K": 2.61, "heat_carriers": {"median_free_path_nm": 5.7, "median_speed_km_per_s": 2.3, "median_lifetime_ps": 2.2, "percent_of_heat_capacity_that_carries_half_the_heat": 0.68}, "frequency_below_which_heat_is_carried_cm-1": {"50%": 45, "90%": 405}, "percent_of_heat_by_frequency_cm-1": {"0 to 100": 71, "100 to 200": 13, "200 to 300": 3, "300 to 400": 3, "400 to 500": 1, "500 to 600": 0, "600 to 700": 1, "700 to 800": 2, "800 to 900": 6, "over 900": 1}, "percent_of_heat_by_branch": {"1": 18, "2": 22, "3": 19, "4": 3, "5": 3, "6": 1, "7 to 75": 34}, "modes_that_carry_the_most_heat": [{"branch": 3, "at": "q = (0, 0, 1/5)", "equivalent_wavevectors": 2, "frequency_cm-1": 35, "speed_km_per_s": 4.6, "lifetime_ps": 7.8, "percent_of_heat": 3.7}, {"branch": 3, "at": "q = (1/3, 0, 0)", "equivalent_wavevectors": 2, "frequency_cm-1": 32, "speed_km_per_s": 3.9, "lifetime_ps": 9.6, "percent_of_heat": 3.7}, {"branch": 2, "at": "q = (0, 0, 1/5)", "equivalent_wavevectors": 2, "frequency_cm-1": 21, "speed_km_per_s": 2.9, "lifetime_ps": 15, "percent_of_heat": 2.9}, {"branch": 3, "at": "q = (0, 1/9, 0)", "equivalent_wavevectors": 2, "frequency_cm-1": 36, "speed_km_per_s": 4.9, "lifetime_ps": 5.2, "percent_of_heat": 2.7}, {"branch": 3, "at": "q = (0, 1/9, 1/5)", "equivalent_wavevectors": 4, "frequency_cm-1": 45, "speed_km_per_s": 4.2, "lifetime_ps": 3.5, "percent_of_heat": 2.5}, {"branch": 3, "at": "q = (1/3, 0, −1/5)", "equivalent_wavevectors": 2, "frequency_cm-1": 44, "speed_km_per_s": 4.6, "lifetime_ps": 4.4, "percent_of_heat": 2.3}, {"branch": 2, "at": "q = (1/3, 1/9, 0)", "equivalent_wavevectors": 4, "frequency_cm-1": 30, "speed_km_per_s": 3.0, "lifetime_ps": 5.7, "percent_of_heat": 2.1}, {"branch": 2, "at": "q = (1/3, 0, 0)", "equivalent_wavevectors": 2, "frequency_cm-1": 21, "speed_km_per_s": 3.0, "lifetime_ps": 8.9, "percent_of_heat": 2.0}], "heat_capacity_weighted_anharmonic_linewidth_percent_of_frequency": 7.3, "cubic_forces_at_classical_thermal_displacements_percent_of_harmonic": 22, "four_phonon_percent_of_heat_carrying_phonons_scattering": 23, "tunnelling_percent_of_conductivity": 42}, "ground_state": {"method": "r²SCAN+U", "program": "dft", "energy_above_hull_meV_per_atom": 0, "magnetic_order": "antiferromagnetic"}, "notes_on_the_results": {"notes": ["The direction of the lowest principal value lies 19° from the normal to b and c.", "The forces are those of the antiferromagnetic state that was calculated, at 0 K. Its spins then have less symmetry than the crystal, so the fit averages the force constants over their domains, and misses the harmonic forces by 0.3%. Heat that the spins carry is left out, and so is their scattering of phonons. That scattering would lower the lattice's part, above all where the spins are disordered. In our test at 300 K, MnF₂, MnO and MnTe, and NiO and Fe₂O₃ with a U, came out at 0.7 to 1.4 times their measured conductivities, but Cr₂O₃ at 3.4 times.", "The conductivity would be 22% higher without four-phonon scattering, and unchanged in the relaxation-time approximation.", "Our own correction for the longest sound waves, which phono3py's mesh samples poorly, gives 9% of the conductivity.", "The grains' walls are taken to scatter every phonon. The conductivity in grains includes 0.48 W/(m K) of tunnelling, which was calculated again with the walls' scattering added to the modes' widths. The values by axis within one grain include tunnelling.", "Tunnelling isn't calculated again for the mean values without four-phonon scattering and with one isotope of each element, but is held at 0.48 W/(m K).", "By the fitted force constants, the lowest optical mode at Γ is 55 cm⁻¹, moving the atoms mostly along b, with 71% of its kinetic energy on Ba (63% on Ba1) and 19% on O; and the lowest mode of the waves that double the cell, at q = (0, 0, 1/2), is 36 cm⁻¹, moving the atoms mostly along b, with 61% of its kinetic energy on Ba (54% on Ba1), 19% on O (14% on O4) and 15% on V (12% on V2). Under 40 cm⁻¹ the fit can be off by tens of cm⁻¹, and can hide a weak instability. A mode can be low because its atoms are heavy, so these shares needn't show which atom is held most loosely.", "At 600 K its phonons are strongly damped. Heat then also shifts their frequencies, which is left out, and can change the value by a third or more.", "A separate calculation of its harmonic spectrum, by frozen waves, found no imaginary mode at its own wavevectors."]}, "run_times": {"this_property": ["Drawing of randomly displaced supercells: 3 s on 4 vCPUs (AMD EPYC).", "r²SCAN+U single point, 40 runs (spin-polarised): from 16 s (150 atoms, 1 k-point) to 3.7 min (200 atoms, 4 k-points) on 16 vCPUs, summing to 53 min.", "PBEsol+U single point, 2 runs (50 atoms, spin-polarised): 16 s (12 k-points) and 55 s (60 k-points) on 16 vCPUs.", "PBEsol+U relaxation (50 atoms, 12 k-points, spin-polarised, 6 steps): 36 s on 16 vCPUs (Intel Xeon).", "PBEsol+U single point with band energies, 3 runs (50 atoms, 60 k-points, spin-polarised): from 65 s (bands at 47 k-points) to 2.2 min (bands at 95 k-points) on 16 vCPUs, summing to 4.5 min.", "PBEsol+U DFPT permittivity and Born charges with their ground state (50 atoms, 24 k-points, further k-points of its own for the field's response, spin-polarised): 3.4 min on 16 vCPUs (AMD EPYC).", "phono3py and FourPhonon, phonon Boltzmann transport with three-phonon scattering and randomly sampled four-phonon processes, after a fit of force constants to given forces (25 atoms, 270 three-phonon q-points): 9.4 min on 16 vCPUs (Intel Xeon).", "Together these used 19 vCPU-hours."]}}